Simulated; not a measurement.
{"conductor": "PtSi (MnP type)", "space_group": "Pnma (62)", "shape": "a free-standing wire along [001]", "atoms_in_the_bare_cut's_repeat": "Pt6Si6", "nominal_diameter_nm_at_r²SCAN's_lattice": 0.62, "series": ["The wires of PtSi (MnP type) along [001]"], "about": "The ballistic conductance counts the channels that are open along the current, with the atoms at rest. It's the most that this perfect periodic structure could pass, with ideal contacts, and isn't a resistivity: a real line conducts far less once it's longer than a mean free path, and roughness can scatter its surface's states most.", "method": "Plane-wave PAW DFT in VASP, in r²SCAN, PBEsol, RPBE and PBEsol+SOC, at 450 eV, with the datasets Si and Pt, about 11 Å of vacuum and no dipole correction. The structure is r²SCAN's, and in PBEsol and RPBE it's scaled evenly to that method's own bulk volume, without being relaxed again. PBEsol+SOC adds spin–orbit coupling to PBEsol's converged potential, without further self-consistency. The self-consistent run, which gives the work function, has a Gaussian smearing of 0.06 eV, and k-points that span 60 Å or more. In its fixed potential we took the bands and their slopes at 41 k-points in r²SCAN, on a mesh that is 4 times as fine near the Fermi level. Our own script then continued each level linearly across its cell of that mesh, found the chemical potential at 300 K, and averaged the number of open channels over the electrons' energies. The bulk's values are calculated likewise, along the same direction. The nominal diameter and cross-section are those of a cylinder that holds the conductor's atoms at the bulk's mean volume for an atom. The excess energy is at 0 K, over as much of the bulk crystal as its atoms make. 1 fΩ m² is 10⁻¹⁵ Ω m², and one quantum is 77.5 µS.", "structure_found_by": "Of the round cuts of about this diameter through the crystal, we took the one that breaks the fewest bonds for its girth and keeps near the formula, by a count of bonds and not by DFT. It keeps r²SCAN's bulk lattice along its axis, in the shortest repeat. PBEsol relaxed all its atoms, both as cut and from a shaken start with no symmetry. The shaken one ended no lower, to within 5 meV, so r²SCAN then relaxed the other. Longer repeats and other packings weren't searched, so it needn't be the lowest form, and a real wire might reconstruct or break up. r²SCAN's relaxation has 0.1 eV of smearing, and k-points that span 80 Å or more. With those it also tried a start with parallel moments and one with mixed signs. No moment of 0.1 μB stayed that lowers the cell by 3 meV, so the final runs start with no spin. r²SCAN was also searched again with its final run's settings, from parallel and mixed moments, and the lowest settled state is taken if it's over 3 meV lower, in that method alone and with no further relaxation.", "tests": "Our sums gave free electrons' exact conductance within 1% in one, two and three dimensions, but they can miscount at a node or a small gap, usually upwards, unless the mesh there is very fine. Several metals' bulk conductances are within about 1% of those that a second code, our DFT code, gave by another method, and CoSi's and CuAl2's within 3%. A finer mesh moved most tested bulks' by at most about 1%. In six wires, of Cu, Ru, Mo, NiAl, CoSi and NbAs, a cutoff of 600 eV, 5 Å more vacuum or denser k-points in the self-consistent run moved r²SCAN's conductance by at most 1.3%, its excess energy by 0.2% and its work function by 0.09 eV (2%). Two other settings matter more. ", "lab_check": "The conductance hasn't been checked against measurements. The work functions missed our check, on 24 clean faces of ten elements, in films of 1.5 nm or more, against Derry, Kern and Worth's recommended values (as arXiv:1902.07811 quotes them). On average r²SCAN's were 0.28 eV (5.9%) off, PBEsol's 0.20 eV (4.2%) and RPBE's 0.41 eV (8.7%), mostly too low, where our mark was 5%. Their changes between faces were 38 to 43% off, against a mark of 35%, though about 89% had the right sign.", "doubts": ["Some of these results are doubtful; see the notes after them."], "results": {"r²SCAN": {"ballistic_conductance_along": {"[001]": {"in_quanta_of_2e2_over_h": 0.121, "per_area_of_the_cross_section_per_fOhm_m2": 0.0308, "the_bulk's_per_fOhm_m2": 0.391, "over_the_bulk's": 0.0788, "quanta_with_the_chemical_potential_shifted_by_eV": {"-0.2": 1.22, "-0.1": 0.747, "+0.1": 0.78, "+0.2": 1.32}, "conductivity_over_the_bulk's_if_all_states_had_one_lifetime": 0.0146}}, "gap_eV": 0.14, "density_of_states_at_the_chemical_potential_per_eV_and_atom_of_the_conductor": 0.105, "the_bulk's_density_of_states": 0.222, "work_function_eV": 4.8, "excess_energy_eV_per_atom": 1.017, "excess_energy_per_nominal_surface_J_m2": 1.68}, "PBEsol": {"lengths_scaled_by": 0.9954, "ballistic_conductance_along": {"[001]": {"in_quanta_of_2e2_over_h": 0.242, "per_area_of_the_cross_section_per_fOhm_m2": 0.0623, "the_bulk's_per_fOhm_m2": 0.398, "over_the_bulk's": 0.157, "quanta_with_the_chemical_potential_shifted_by_eV": {"-0.2": 1.41, "-0.1": 0.876, "+0.1": 0.91, "+0.2": 1.45}, "conductivity_over_the_bulk's_if_all_states_had_one_lifetime": 0.03}}, "gap_eV": 0.1, "density_of_states_at_the_chemical_potential_per_eV_and_atom_of_the_conductor": 0.22, "the_bulk's_density_of_states": 0.233, "work_function_eV": 4.79, "excess_energy_eV_per_atom": 1.101, "excess_energy_per_nominal_surface_J_m2": 1.83}, "RPBE": {"lengths_scaled_by": 1.0107, "ballistic_conductance_along": {"[001]": {"in_quanta_of_2e2_over_h": 0.167, "per_area_of_the_cross_section_per_fOhm_m2": 0.0417, "the_bulk's_per_fOhm_m2": 0.384, "over_the_bulk's": 0.109, "quanta_with_the_chemical_potential_shifted_by_eV": {"-0.2": 1.44, "-0.1": 0.832, "+0.1": 0.831, "+0.2": 1.37}, "conductivity_over_the_bulk's_if_all_states_had_one_lifetime": 0.0209}}, "gap_eV": 0.12, "density_of_states_at_the_chemical_potential_per_eV_and_atom_of_the_conductor": 0.146, "the_bulk's_density_of_states": 0.243, "work_function_eV": 4.65, "excess_energy_eV_per_atom": 0.799, "excess_energy_per_nominal_surface_J_m2": 1.29}, "PBEsol+SOC": {"lengths_scaled_by": 0.9954, "ballistic_conductance_along": {"[001]": {"in_quanta_of_2e2_over_h": 0.122, "per_area_of_the_cross_section_per_fOhm_m2": 0.0313, "the_bulk's_per_fOhm_m2": 0.39, "over_the_bulk's": 0.0804, "quanta_with_the_chemical_potential_shifted_by_eV": {"-0.2": 1.19, "-0.1": 0.809, "+0.1": 0.87, "+0.2": 1.25}, "conductivity_over_the_bulk's_if_all_states_had_one_lifetime": 0.0142}}, "gap_eV": 0.15, "density_of_states_at_the_chemical_potential_per_eV_and_atom_of_the_conductor": 0.125, "the_bulk's_density_of_states": 0.242}}, "agreement_on_the_conductance_per_area": {"[001]": {"range_across_methods_as_percent_of_their_mean": 76, "it_is": "below the bulk's in every method"}}, "inside_the_wire": {"about": "In r²SCAN.", "a_bond_joins_atoms_of_the_ideal_cut_within_A": 2.9, "percent_of_the_bulk's_bonds_lost": 42, "mean_change_in_a_bond's_length_percent": -0.8, "widest_distance_across_between_nuclei_A": 5.6, "percent_of_atoms_that_lost_a_bond": 100}, "structure_in_r²SCAN": {"repeat_A": [[5.953, 0.0, 0.0]], "currents'_directions": {"[001]": [1.0, 0.0, 0.0]}, "atoms_A": [["Si", 3.693, 3.662, 7.755], ["Pt", 1.597, 4.67, 8.055], ["Si", 0.063, 5.811, 6.546], ["Pt", 4.955, 5.571, 8.834], ["Pt", 1.195, 3.918, 5.48], ["Si", -0.099, 2.235, 6.439], ["Pt", 5.568, 2.75, 8.668], ["Pt", 3.694, 5.482, 6.224], ["Si", 2.836, 5.644, 9.779], ["Pt", 3.653, 2.534, 5.671], ["Si", 4.942, 4.237, 4.666], ["Si", 6.597, 4.487, 10.218]]}, "notes_on_the_results": {"doubts": ["An atom moved by 1.2 Å from the ideal cut, so this has partly rebuilt itself, and may no longer have the named faces or the crystal's packing.", "In r²SCAN, PBEsol, RPBE and PBEsol+SOC it has a gap, so only thermal carriers conduct, and their number is very unsure, as these functionals usually underestimate gaps. The work function is then counted from within that gap."]}, "run_times": ["r²SCAN relaxation of a bulk crystal, in VASP, 2 runs (8 atoms): 146 to 396 s each on 16 vCPUs (AMD EPYC).", "r²SCAN bands of a bulk crystal, in VASP (8 atoms): 696 s on 32 vCPUs (AMD EPYC).", "PBEsol relaxation of a bulk crystal, in VASP, 2 runs (8 atoms): 35 to 185 s each on 16 vCPUs (Intel Xeon).", "PBEsol bands of a bulk crystal, in VASP (8 atoms): 383 s on 32 vCPUs (Intel Xeon).", "RPBE relaxation of a bulk crystal, in VASP, 2 runs (8 atoms): 37 to 181 s each on 16 vCPUs (AMD EPYC, Intel Xeon).", "RPBE bands of a bulk crystal, in VASP (8 atoms): 431 s on 32 vCPUs (AMD EPYC).", "PBEsol bands with spin–orbit coupling of a bulk crystal, in VASP (8 atoms): 1,578 s on 32 vCPUs (AMD EPYC).", "PBEsol relaxation of a wire, in VASP, which ended unfinished, 3 runs (12 atoms): 290 to 407 s each on 32 vCPUs (Intel Xeon).", "PBEsol relaxation of a wire, in VASP, 2 runs (12 atoms): 56 to 414 s each on 32 vCPUs (AMD EPYC, Intel Xeon).", "r²SCAN relaxation of a wire, in VASP (12 atoms): 580 s on 32 vCPUs (AMD EPYC).", "r²SCAN single point of a wire, in VASP, 4 runs (12 atoms): 215 to 391 s each on 32 vCPUs (AMD EPYC, Intel Xeon).", "r²SCAN bands of a wire, in VASP (12 atoms): 626 s on 32 vCPUs (Intel Xeon).", "r²SCAN single point of a bulk crystal, in VASP (8 atoms): 236 s on 16 vCPUs (AMD EPYC).", "PBEsol bands of a wire, in VASP (12 atoms): 165 s on 32 vCPUs (AMD EPYC).", "PBEsol single point of a bulk crystal, in VASP (8 atoms): 139 s on 16 vCPUs (AMD EPYC).", "RPBE bands of a wire, in VASP (12 atoms): 217 s on 32 vCPUs (AMD EPYC).", "RPBE single point of a bulk crystal, in VASP (8 atoms): 133 s on 16 vCPUs (AMD EPYC).", "PBEsol bands with spin–orbit coupling of a wire, in VASP (12 atoms): 1,206 s on 32 vCPUs (AMD EPYC)."]}